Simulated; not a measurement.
{"formula": "CoGaTeO6", "space_group": "P4_2nm", "property": "band gap under pressure", "method": {"name": "r²SCAN+U (U = 2.3 eV on Co), from cells of slightly less and more volume with the shape and atoms relaxed, at 0 K", "program": "dft", "known_error": "In our tests of r²SCAN on nine mostly stiff crystals without moments, the gap's dE/d ln V was on average 1.0 eV from the measured one and its dE/dP 7 meV per GPa, though a soft crystal's error per GPa can be many times that."}, "notes": ["The slopes leave out spin–orbit coupling, which can change them.", "The remaining notes are on the crystal's structure and ground state.", "In a compound of low-spin Fe, Co or Ni without moments, the gap in r²SCAN+U can be too wide as well as too narrow."], "caution": "Some of these results are doubtful; see the notes after them.", "structure": {"cell": {"a": 4.493, "c": 8.894}, "sites": [["Co", "2a", 0, 0, 0], ["Ga", "2a", 0, 0, 0.3315], ["Te", "2a", 0, 0, 0.6656], ["O", "4c", 0.1907, 0.1907, 0.8341], ["O", "4c", 0.1948, 0.1948, 0.1637], ["O", "4c", 0.1977, 0.1977, 0.5017]], "relaxed_in": "r²SCAN+U (U = 2.3 eV on Co)", "starting_structure": "a guess, made by putting other elements into another crystal's structure, and relaxing or resizing it with learned potentials"}, "values": {"gap_slope_with_pressure_meV_per_GPa": null, "gap_slope_with_log_volume_eV": null, "least_direct_gap_slope_with_log_volume_eV": -4.25, "hydrostatic_bulk_modulus_GPa": 226}, "ground_state": {"method": "r²SCAN+U", "program": "dft", "energy_above_hull_meV_per_atom": 1, "band_gap_eV": 1.97, "band_gap_with_spin_orbit_eV": 1.98, "magnetic_order": "none"}, "notes_on_the_results": {"notes": ["With 2% less and more volume (steps of 0.02 in ln V), and the shape and atoms relaxed, the pressure changes by +4.74 and −4.28 GPa, which is a bulk modulus of 226 GPa. Each 1% of volume changes a by 0.39% and c by 0.22%.", "The r²SCAN+U gap changes by +86 meV when squeezed and by −116 meV when stretched. Those make no single slope, as the top of the valence bands moves to another k-point when stretched. The squeezed side alone gives a dE/d ln V of −4.31 eV and the stretched side −5.80, and neither counts as a result.", "The least direct gap changes by +86 meV when squeezed and by −84 meV when stretched, so its dE/d ln V is −4.25 eV and its dE/dP is 18.8 meV per GPa."]}, "run_times": {"this_property": ["r²SCAN+U relaxation in a fixed cell, 5 runs (18 atoms, 216 k-points): from 15 s (1 step) to 28 s (4 steps) on 16 vCPUs, summing to 1.7 min.", "r²SCAN+U single point with band energies, 3 runs (18 atoms, 216 k-points, bands at 31 k-points): 28 to 29 s each on 4 vCPUs (AMD EPYC), summing to 86 s.", "Together these used 33 vCPU-minutes."]}}